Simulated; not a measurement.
{"formula": "Sr8RhCu2", "space_group": "C2/m", "property": "relaxed structure and formation energy", "method": {"name": "r²SCAN+rVV10", "program": "dft", "known_error": "On crystals of molecules or chains in our tests, it missed measured formation enthalpies by 0.07 eV per atom and volumes by 3% on average. Its competing phases and elements may have used any of our builds. Put on one zero, their energies agreed within 0.13 meV per atom in nine of ten, but about one magnetic run in fifty ended in another state."}, "notes": ["A learned potential took the relaxation's first steps, and DFT finished it. No distortion of lower symmetry was looked for, except any that an order of spins or orbitals brings, so the crystal may be unstable against one.", "The hull is built from a list of measured and predicted phases of these elements, in the same method. Most of those were relaxed by a learned potential and then loosely by DFT, which in a few left the potential's cell as it was.", "In our tests the cohesive energies of 22 transition metals missed by 0.4 eV per atom on average, and a compound carries its elements' errors in proportion.", "The states at the Fermi level are averaged over about 0.1 eV.", "A label such as Sr1 counts that element's sites, in the structure's order.", "The formation energy is relative to fcc Sr (ferromagnetic in r²SCAN+rVV10, unlike the real metal; the moments lower that metal by about 8 meV per Sr atom), fcc Rh and fcc Cu.", "Our list of phases has no other structure of this formula, so none was compared.", "r²SCAN+rVV10 can give a metal moments that are too large, or that the real one lacks, and can choose the wrong order."], "caution": "Some of these results are doubtful; see the notes after them.", "structure": {"cell": {"a": 14.258, "b": 8.083, "c": 8.006, "beta": 89.95}, "sites": [["Sr", "4i", 0.1963, 0, 0.8838], ["Sr", "4i", 0.2858, 0, 0.3959], ["Sr", "8j", 0.0396, 0.2467, 0.2493], ["Rh", "2a", 0, 0, 0], ["Cu", "4i", 0.0812, 0, 0.5445]], "relaxed_in": "r²SCAN+rVV10", "before_relaxation": {"source": "a calculated one from the Alexandria database", "space_group": "C2/m", "cell": {"a": 14.225, "b": 8.101, "c": 8.145, "beta": 90.32}, "sites": [["Sr", "4i", 0.1979, 0, 0.8861], ["Sr", "4i", 0.2881, 0, 0.3966], ["Sr", "8j", 0.0399, 0.2457, 0.25], ["Rh", "2a", 0, 0, 0], ["Cu", "4i", 0.0841, 0, 0.5449]]}}, "values": {"formation_energy_eV_per_atom": -0.015, "energy_above_hull_meV_per_atom": 85, "cohesive_energy_eV_per_atom": 2.71, "band_gap_eV": 0.0, "states_at_fermi_level_per_eV_per_atom": 0.57, "unenhanced_sommerfeld_coefficient_mJ_per_K2_per_mol_of_atoms": 1.35, "density_g_per_cm3": 3.35, "volume_Å3_per_atom": 41.94, "magnetic_order": "ferromagnetic", "kind_of_order_is_decided_in_this_method": false, "net_moment_μB_per_formula_unit": 0.65, "dimensions_of_bonding": 1, "is_polar": false, "nearest_neighbours_Å": {"Cu–Cu": 2.42, "Sr–Rh": 2.88, "Sr–Cu": 3.11}, "neighbours": {"Sr1": "1 Rh at 2.95 Å and 1 Cu at 3.18 Å (Rh–Sr–Cu 77°)", "Sr2": "1 Cu at 3.15 Å", "Sr3": "1 Rh at 2.88 Å and 2 Cu at 3.11 and 3.15 Å", "Rh": "6 Sr (4 at 2.88 and 2 at 2.95 Å) [octahedron]", "Cu": "1 Cu at 2.42 Å and 6 Sr (2 at 3.11, 3 at 3.15 and 1 at 3.18 Å)"}, "shortest_distances_of_other_pairs_Å": {"Rh–Cu": 3.83, "Sr–Sr": 3.99}, "lowest_mixture_of_other_formulas": [{"formula": "Sr6Rh", "space_group": "Pnma", "share_of_atoms": 0.636, "formation_energy_eV_per_atom": -0.127, "structure_is_from": "Alexandria"}, {"formula": "SrCu", "space_group": "P6_3/mmc", "share_of_atoms": 0.364, "formation_energy_eV_per_atom": -0.051, "structure_is_from": "the Materials Project"}], "energy_above_that_mixture_meV_per_atom": 85}, "notes_on_the_results": {"notes": ["The strongest bonds, judged by their lengths, form chains, and the shortest contact between those is Sr–Sr at 4.10 Å.", "The magnetic order is undecided, since no order with opposed spins was tried.", "The Sr–Sr contact of 4.10 Å isn't counted as a bond, but is at most 5% longer than the bonds in Sr metal, so the crystal's bonding may well be three-dimensional after all."]}, "run_times": {"relaxation_and_ground_state": ["The learned potential PET-MAD, first guess at the structure, which DFT may not use (11 atoms): 12 s on 4 vCPUs (AMD EPYC).", "r²SCAN+rVV10 single point (11 atoms, 24 k-points, spin-polarised): 67 s on 4 vCPUs (Intel Xeon).", "r²SCAN+rVV10 single point, 3 runs (11 atoms, 72 k-points, light settings): from 6 s to 16 s (spin-polarised) on 16 vCPUs, summing to 37 s.", "r²SCAN+rVV10 relaxation, 4 runs (11 atoms): from 19 s (90 k-points, 5 steps) to 87 s (200 k-points, spin-polarised, 3 steps) on 16 vCPUs (AMD EPYC), summing to 3.4 min.", "r²SCAN+rVV10 single point with band energies (11 atoms, 200 k-points, bands at 140 k-points, spin-polarised): 88 s on 16 vCPUs (Intel Xeon).", "Together these used 92 vCPU-minutes."]}}